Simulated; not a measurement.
{"material": "PbTaSe2", "space_group": "P-6m2 (187)", "method": "Plane-wave PAW DFT in our DFT code, on a perfect, fully ordered crystal, which may really be disordered, or stable only at another pressure or temperature. The main method, r²SCAN, relaxed it at 0 K within its space group, and searched its primitive cell for a lower electronic or magnetic state. Its Fermi surface is in r²SCAN, PBEsol, LAK (the meta-GGA of Lebeda, Aschebrock and Kümmel), HSE06 and r²SCAN with spin–orbit coupling, all from that structure and any moments, with no further search. Spin–orbit coupling is left out unless it's named. The interpolated bands were cut into sheets at a row of energies, for a thermal mean at 295 K, and Chambers's formula was summed over the electrons' semiclassical orbits on them, without magnetic breakdown. Except in any section on phonons, the scattering isn't calculated. Every state is assumed to have either the same mean free path λ or the same relaxation time, whose size then cancels from the weak-field Hall coefficient. In r²SCAN with spin–orbit coupling the sheets are the program's coarser ones, since the run with the usual ones failed. The Hall tensors for assumed scattering in r²SCAN with spin–orbit coupling, at 295 K, and any bands' parts of them, come instead from further runs, in which our own code summed the weak-field limit of Chambers's formula over the sheets' triangles, with no orbits. Those sheets were cut at the usual accuracy, though in r²SCAN with spin–orbit coupling without the program's optional refinement.", "definitions": "The Hall tensor R is that of E = (R B) × J, and is negative for electrons. Its mean is a third of its trace. The Hall density is 1/|eR|, from that mean, and counts the carriers only for a single round pocket. ρλ is the resistivity times an equal path, and its mean is that of the mean conductivity. The Hall mobility is the size of the mean R over the mean resistivity, so in an anisotropic metal it mixes directions. It's left out where the anisotropy is extreme, or puts it above the mobility for every choice of axes. The ballistic conductance is per area of the named plane. x lies along a, y in the plane of a and b, and z at right angles to both.", "tests": "Our tests, as shares of a Hall tensor's largest component (or of 0.5e-10 m³/C, if that is more), for assumed scattering: in the main method, finer meshes and sheets moved about 4,000 metals' tensors at 0 K by a median 0.3%, about one in 100 by over 10%, and the worst by 56%. Our own sum over the triangles stands in for the orbits where the usual sheets failed, where ρλ differs over tenfold between directions, or where the tensors at 0 and 295 K lie very far apart. In PBEsol, VASP with BoltzTraP2 repeated 131 cells of up to 8 atoms within a median 2.5% for equal paths and 5% for equal times, though a tenth were over about 20% off, and the worst 73%. The finer settings moved the mean transverse magnetoresistance at 100 T nm by a median 0.3% of itself and up to 20%, where it's over 0.001%. HSE06's k-mesh is twice as coarse as the others', and neither it nor the phonons' meshes were tested.", "lab_check": "Our Hall coefficients missed their lab check, which was fixed beforehand for equal paths. In 15 nonmagnetic compounds at room temperature, two of them silicides and none an aluminide, the main method's differed from the measured ones by a median 59%, with one sign wrong, and 5 of 14 elements' signs were wrong too. For equal times the compounds' differed by 57%, with no sign wrong. With the phonons' own scattering they differed by 39%, with no sign wrong, in the 14 that gave a value. Most of the measurements are of films or were read off figures, and three doubtful ones were left out. Other studies of three of our worst misses, which we looked for only afterwards, differ from those used by up to tenfold and lie nearer to ours, so these figures may overstate our errors up to twofold.", "doubts": ["Some of these results are doubtful; see the notes after them."], "with_the_phonons'_scattering": {"method": "The linearised Boltzmann equation was solved at 295 K, at each functional's own 0 K lattice and without spin–orbit coupling, with harmonic phonons and their couplings from density-functional perturbation theory. It leaves out thermal expansion, anharmonicity, defects and all other scattering. The mean free path is ρλ over the resistivity, averaged over three axes.", "by_method": {"PBEsol": {"Hall_coefficient_1e-10_m3_C": {"field along a": 2.53, "field along c": 1.13, "mean": 2.06}, "resistivity_uohm_cm": {"along a": 32.5, "along c": 94.6, "mean": 41.6}, "mean_free_path_nm": 4.9, "Hall_mobility_cm2_V_s": 5.0, "cell_lengths_A": [3.423, 3.423, 9.346]}}, "no_result": {"r²SCAN": "Its harmonic phonons have imaginary modes, of up to 3.6i meV, beside which the scattering has no converged value.", "RPBE": "Its harmonic phonons have imaginary modes, of up to 2.7i meV, beside which the scattering has no converged value."}, "the_resistivity's_lab_check": "This method missed its lab check. At room temperature the main method differed from the measured phonon-limited resistivities of 10 compounds by a factor of 1.6 on average (7 too low). Studies of one compound can differ by 70%. It differed from 16 less certain values, most of which include defects' resistance, by a factor of 1.9 on average (15 too low)."}, "Hall_coefficient_at_295_K_for_assumed_scattering_1e-10_m3_C": {"r²SCAN": {"equal_mean_free_paths": {"field along a": 5.11, "field along c": 3.56, "mean": 4.59}, "equal_relaxation_times": {"field along a": 1.58, "field along c": -0.585, "mean": 0.857}}, "PBEsol": {"equal_mean_free_paths": {"field along a": 5.08, "field along c": 3.47, "mean": 4.54}, "equal_relaxation_times": {"field along a": 1.63, "field along c": -0.743, "mean": 0.84}}, "LAK": {"equal_mean_free_paths": {"field along a": 5.04, "field along c": 3.15, "mean": 4.42}, "equal_relaxation_times": {"field along a": 1.49, "field along c": -0.653, "mean": 0.778}}, "HSE06": {"equal_mean_free_paths": {"field along a": 5.2, "field along c": 3.05, "mean": 4.48}, "equal_relaxation_times": {"field along a": 1.77, "field along c": -0.678, "mean": 0.955}}, "r²SCAN with spin–orbit coupling": {"equal_mean_free_paths": {"field along a": 6.4, "field along c": 2.18, "mean": 4.99}, "equal_relaxation_times": {"field along a": 2.24, "field along c": 0.011, "mean": 1.5}}}, "its_mean_for_equal_paths": {"sign": "All 5 methods with a value have it positive, though they share that assumption.", "range_across_methods_1e-10_m3_C": 0.57, "as_percent_of_their_mean_size": 12.0}, "from_that_mean": {"r²SCAN": {"sign": "as of holes", "Hall_density_1e22_per_cm3": 1.36, "Hall_density_per_atom": 0.333, "Hall_mobility_for_each_nm_of_path_cm2_V_s": 2.36}, "PBEsol": {"sign": "as of holes", "Hall_density_1e22_per_cm3": 1.37, "Hall_density_per_atom": 0.337, "Hall_mobility_for_each_nm_of_path_cm2_V_s": 2.33}, "LAK": {"sign": "as of holes", "Hall_density_1e22_per_cm3": 1.41, "Hall_density_per_atom": 0.347, "Hall_mobility_for_each_nm_of_path_cm2_V_s": 2.28}, "HSE06": {"sign": "as of holes", "Hall_density_1e22_per_cm3": 1.39, "Hall_density_per_atom": 0.342, "Hall_mobility_for_each_nm_of_path_cm2_V_s": 2.31}, "r²SCAN with spin–orbit coupling": {"sign": "as of holes", "Hall_density_1e22_per_cm3": 1.25, "Hall_density_per_atom": 0.307, "Hall_mobility_for_each_nm_of_path_cm2_V_s": 2.39}}, "by_band_in_r²SCAN_for_equal_paths": {"about": "The bands near the Fermi level, upwards in energy, but for those with next to no part. Two that a screw axis sticks together on a face of the zone count as one.", "bands": [{"percent_of_the_conductivity": 19.2, "part_of_the_mean_Hall_coefficient_1e-10_m3_C": 3.06}, {"percent_of_the_conductivity": 80.6, "part_of_the_mean_Hall_coefficient_1e-10_m3_C": 1.7}, {"percent_of_the_conductivity": 0.1, "part_of_the_mean_Hall_coefficient_1e-10_m3_C": -0.166}]}, "magnetoresistance": {"about": "The rise of the resistivity in a field, in % and to no finer than 0.001, for equal paths. It depends only on the field times the path. A mean is over fields and currents along x, y and z. These values have no lab check.", "transverse_mean": {"r²SCAN": {"100 T nm": 0.55, "1000 T nm": 19.0}, "PBEsol": {"100 T nm": 0.56, "1000 T nm": 20.0}, "LAK": {"100 T nm": 0.5, "1000 T nm": 19.0}, "HSE06": {"100 T nm": 0.48, "1000 T nm": 20.0}, "r²SCAN with spin–orbit coupling": {"100 T nm": 0.96, "1000 T nm": 20.0}}, "longitudinal_mean": {"r²SCAN": {"100 T nm": 0.14, "1000 T nm": 1.7}, "PBEsol": {"100 T nm": 0.15, "1000 T nm": 2.0}, "LAK": {"100 T nm": 0.12, "1000 T nm": 1.5}, "HSE06": {"100 T nm": 0.1, "1000 T nm": 1.4}, "r²SCAN with spin–orbit coupling": {"100 T nm": 0.3, "1000 T nm": 3.3}}, "in_r²SCAN_at_100_T_nm": {"field along x": {"current along x": 0.13, "current along y": 0.23, "current along z": 0.43}, "field along y": {"current along x": 0.23, "current along y": 0.13, "current along z": 0.43}, "field along z": {"current along x": 1.0, "current along y": 1.0, "current along z": 0.15}}}, "Fermi_surface": {"r²SCAN": {"rho_lambda_1e-16_ohm_m2": {"along a": 14.8, "along c": 52.1, "mean": 19.5}, "mean_speed_1e5_m_s": 7.72, "ballistic_conductance_1e15_S_m2": {"(0001)": 0.156, "(10-10)": 0.448, "(11-20)": 0.431, "(10-11)": 0.444}}, "PBEsol": {"rho_lambda_1e-16_ohm_m2": {"along a": 14.8, "along c": 52.0, "mean": 19.5}, "mean_speed_1e5_m_s": 7.25, "ballistic_conductance_1e15_S_m2": {"(0001)": 0.16, "(10-10)": 0.448, "(11-20)": 0.431, "(10-11)": 0.444}}, "LAK": {"rho_lambda_1e-16_ohm_m2": {"along a": 14.7, "along c": 51.4, "mean": 19.3}, "mean_speed_1e5_m_s": 7.86, "ballistic_conductance_1e15_S_m2": {"(0001)": 0.157, "(10-10)": 0.45, "(11-20)": 0.432, "(10-11)": 0.446}}, "HSE06": {"rho_lambda_1e-16_ohm_m2": {"along a": 14.7, "along c": 55.5, "mean": 19.4}, "mean_speed_1e5_m_s": 8.57, "ballistic_conductance_1e15_S_m2": {"(0001)": 0.149, "(10-10)": 0.452, "(11-20)": 0.434, "(10-11)": 0.446}}, "r²SCAN with spin–orbit coupling": {"rho_lambda_1e-16_ohm_m2": {"along a": 16.1, "along c": 50.4, "mean": 20.9}, "mean_speed_1e5_m_s": 6.88, "ballistic_conductance_1e15_S_m2": {"(0001)": 0.161, "(10-10)": 0.414, "(11-20)": 0.397, "(10-11)": 0.411}}}, "at_0_K": {"Hall_coefficient_1e-10_m3_C": {"r²SCAN": {"equal_mean_free_paths": {"field along a": 4.45, "field along c": 1.57, "mean": 3.49}, "equal_relaxation_times": {"field along a": 1.55, "field along c": -0.652, "mean": 0.813}}}, "largest_change_of_a_component_with_finer_meshes_and_sheets_in_r²SCAN": {"equal_mean_free_paths": {"1e-10_m3_C": 0.052, "percent_of_the_largest_component": 1.2}, "equal_relaxation_times": {"1e-10_m3_C": 0.058, "percent_of_the_largest_component": 3.7}}}, "copper_calculated_likewise": {"Hall_coefficient_at_295_K_1e-10_m3_C": {"with_the_phonons'_scattering": {"r²SCAN": -0.399, "PBEsol": -0.389, "RPBE": -0.477}, "equal_mean_free_paths": {"r²SCAN": -0.357, "PBEsol": -0.358, "LAK": -0.35, "HSE06": -0.375}, "equal_relaxation_times": {"r²SCAN": -0.452, "PBEsol": -0.453, "LAK": -0.444, "HSE06": -0.472}}, "transverse_magnetoresistance_at_100_T_nm_percent": {"r²SCAN": 0.027, "PBEsol": 0.027, "LAK": 0.027, "HSE06": 0.028}}, "structure_in_r²SCAN": {"conventional_cell": {"lengths_A": [3.4695, 3.4695, 9.4136], "angles_deg": [90.0, 90.0, 120.0]}, "primitive_vectors_A": [[3.4695, 0.0, 0.0], [-1.7348, 3.0047, 0.0], [0.0, 0.0, 9.4136]], "fractional_sites": [["Pb", 0.0, 0.0, 0.0], ["Ta", 0.3333, 0.6667, 0.5], ["Se", 0.0, 0.0, 0.3251], ["Se", 0.0, 0.0, 0.6749]]}, "notes_on_the_results": {"doubts": ["Its lattice has imaginary harmonic phonons at 295 K in r²SCAN and RPBE, of up to 3.6i meV. Whether the real crystal keeps this structure wasn't calculated. In r²SCAN and RPBE the program warned that its phonons hadn't converged with their meshes.", "For a field along at least one axis, the Hall coefficient's sign depends on the scattering.", "In r²SCAN its ρλ differs 3.5-fold between directions, so a polycrystal's Hall coefficient can lie far from this mean."]}, "run_times": ["r²SCAN relaxation of the crystal, with a search for lower electronic states, in our DFT code (4 atoms): 51 s on 32 vCPUs (AMD EPYC).", "r²SCAN Fermi sheets at 295 K, with their orbits in a magnetic field, in our DFT code (4 atoms): 130 s on 16 vCPUs (AMD EPYC).", "r²SCAN Fermi sheets at 0 K, with their orbits in a magnetic field, in our DFT code, 2 runs (4 atoms): 23 to 45 s each on 16 vCPUs (Intel Xeon).", "PBEsol Fermi sheets at 295 K, with their orbits in a magnetic field, in our DFT code (4 atoms): 80 s on 16 vCPUs (AMD EPYC).", "LAK Fermi sheets at 295 K, with their orbits in a magnetic field, in our DFT code (4 atoms): 195 s on 16 vCPUs (Intel Xeon).", "HSE06 Fermi sheets at 295 K, with their orbits in a magnetic field, in our DFT code (4 atoms): 256 s on 16 vCPUs (Intel Xeon).", "r²SCAN with spin–orbit coupling Fermi sheets at 295 K, with their orbits in a magnetic field, in our DFT code, in which at least one calculation stopped for want of memory: 97 s on 16 vCPUs (Intel Xeon).", "r²SCAN with spin–orbit coupling Fermi sheets at 295 K, with their orbits in a magnetic field, in our DFT code (4 atoms): 72 s on 16 vCPUs (AMD EPYC).", "r²SCAN phonons and their Hall coefficient, in our DFT code (4 atoms): 1,454 s on 32 vCPUs (Intel Xeon).", "PBEsol relaxation of the crystal, with a search for lower electronic states, in our DFT code (4 atoms): 33 s on 32 vCPUs (AMD EPYC).", "PBEsol phonons and their Hall coefficient, in our DFT code (4 atoms): 880 s on 32 vCPUs (Intel Xeon).", "RPBE relaxation of the crystal, with a search for lower electronic states, in our DFT code (4 atoms): 48 s on 32 vCPUs (Intel Xeon).", "RPBE phonons and their Hall coefficient, in our DFT code (4 atoms): 949 s on 32 vCPUs (Intel Xeon).", "r²SCAN with spin–orbit coupling Fermi sheets at 295 K, for the sum over their triangles, in our DFT code (4 atoms): 69 s on 16 vCPUs (AMD EPYC)."]}